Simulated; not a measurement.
{"series": "Exchange of Br in MBr2 with NH3, in the gas", "what_changes": "the central atom, M", "about": "These values are gathered from the members' own records, and the series may have further members that aren't given here. A pair of members is compared in the methods that have both. The methods disagree on it if two put it in opposite orders, each by more than any stated margin, and it's otherwise too close to tell if one is within that margin. Signs are counted likewise. A percentage is null where the mean size is within the margin. Agreement between methods doesn't show that they're right.", "quantities": [{"quantity": "the reaction's enthalpy at 298 K, in kJ/mol", "methods_and_checks": ["Single points, in Gaussian bases, on PBE0-D3(BJ) structures, with shared vibrational and spin–orbit terms. CCSD(T) is in a triple-zeta basis, with MP2's correction to quadruple zeta. A member may never have been made. The check that follows covers only the members that are marked as within it. On 30 measured exchange enthalpies (nearly all the mean, per ligand, of replacing all of a centre's halides, methyls or hydrides with HF or water), ωB97M-V is off by a mean of 5 kJ/mol (11%), and passes the marks that were set beforehand."], "members": [{"member": "MgBr2", "ωB97M-V": 136.8, "PBE0-D3(BJ)": 142.4, "r²SCAN-D4": 141.1, "ωB97M(2)": 139.8, "CCSD(T)": 134.2}, {"member": "CoBr2", "note": "CCSD(T) is unsure for CoBr(NH2), whose T1 diagnostic is 0.056.", "ωB97M-V": 114.3, "PBE0-D3(BJ)": 113.8, "r²SCAN-D4": 109.3, "ωB97M(2)": 114.7, "CCSD(T)": 111.4}, {"member": "NiBr2", "note": "The DFT code warned of NiBr2 in CCSD(T) (reference not lowest), so that method's value is less sure. The DFT code warned of NiBr(NH2) in CCSD(T) (large singles), so that method's value is less sure.", "ωB97M-V": 95.2, "PBE0-D3(BJ)": 96.7, "r²SCAN-D4": 99.2, "ωB97M(2)": 93.8, "CCSD(T)": 91.5}, {"member": "ZnBr2", "ωB97M-V": 118.8, "PBE0-D3(BJ)": 122.1, "r²SCAN-D4": 117.6, "ωB97M(2)": 119.6, "CCSD(T)": 114.2}, {"member": "SeBr2", "ωB97M-V": 27.2, "PBE0-D3(BJ)": 30.1, "r²SCAN-D4": 27.6, "ωB97M(2)": 26.8, "CCSD(T)": 27.0}, {"member": "TeBr2", "ωB97M-V": 54.4, "PBE0-D3(BJ)": 59.1, "r²SCAN-D4": 56.1, "ωB97M(2)": 54.3, "CCSD(T)": 53.2}], "agreement": {"margin": 4.0, "all methods": {"on_each_member's_sign": {"agree": 6, "disagree": 0}, "on_each_pair's_order": {"agree": 14, "disagree": 0, "too_close_to_tell": 1}}, "PBE0-D3(BJ) against ωB97M-V": {"on_each_member's_sign": {"agree": 6, "disagree": 0}, "on_each_pair's_order": {"agree": 15, "disagree": 0}, "mean_difference": 2.92, "mean_absolute_difference_as_percent_of_the_mean_size": 3.4, "mean_absolute_difference_in_changes_between_members_as_percent_of_their_mean_size": 5.3}, "r²SCAN-D4 against ωB97M-V": {"on_each_member's_sign": {"agree": 6, "disagree": 0}, "on_each_pair's_order": {"agree": 15, "disagree": 0}, "mean_difference": 0.7, "mean_absolute_difference_as_percent_of_the_mean_size": 3.0, "mean_absolute_difference_in_changes_between_members_as_percent_of_their_mean_size": 8.3}, "ωB97M(2) against ωB97M-V": {"on_each_member's_sign": {"agree": 6, "disagree": 0}, "on_each_pair's_order": {"agree": 15, "disagree": 0}, "mean_difference": 0.383, "mean_absolute_difference_as_percent_of_the_mean_size": 1.1, "mean_absolute_difference_in_changes_between_members_as_percent_of_their_mean_size": 3.4}, "CCSD(T) against ωB97M-V": {"on_each_member's_sign": {"agree": 6, "disagree": 0}, "on_each_pair's_order": {"agree": 14, "disagree": 0, "too_close_to_tell": 1}, "mean_difference": -2.53, "mean_absolute_difference_as_percent_of_the_mean_size": 2.8, "mean_absolute_difference_in_changes_between_members_as_percent_of_their_mean_size": 3.9}}}, {"quantity": "the saddle point's enthalpy over the separate reactants at 298 K, in kJ/mol", "methods_and_checks": ["Single points, in Gaussian bases, on PBE0-D3(BJ) structures, with shared vibrational and spin–orbit terms. CCSD(T) is in a triple-zeta basis, with MP2's correction to quadruple zeta. A member may never have been made. The check that follows covers only the members that are marked as within it. A check on 9 measured activation energies (of β-hydride elimination from alkyls of B, Al and Ga, and of the decay of SiH4, Si2H6 and GeH4) missed its marks, as only 5 gave a saddle in PBE0. With ωB97M-V added for such saddles, 9 of the same cases give one, and ωB97M-V is off by a mean of 10 kJ/mol (6.3%), and most on Si2H6, whose saddle lies under its products. Its changes between like molecules are 83% off, and too few are clear for a verdict. Any complex of the two reactants isn't calculated here. Where a Lewis acid meets a base such as NH3 or H2O, the barrier from their complex can be higher by 100 kJ/mol or more."], "members": [{"member": "NiBr2", "note": "In enthalpy the saddle lies below the separate products, so parting those takes more than this barrier. The DFT code warned of NiBr2 in CCSD(T) (reference not lowest), so that method's value is less sure. Its own record has more doubts.", "ωB97M-V": 89.6, "PBE0-D3(BJ)": 75.4, "r²SCAN-D4": 74.7, "ωB97M(2)": 91.7}, {"member": "SeBr2", "ωB97M-V": 31.0, "PBE0-D3(BJ)": 19.3, "r²SCAN-D4": 15.0, "ωB97M(2)": 29.1, "CCSD(T)": 29.5}, {"member": "TeBr2", "ωB97M-V": 110.6, "PBE0-D3(BJ)": 97.7, "r²SCAN-D4": 92.5, "ωB97M(2)": 112.2, "CCSD(T)": 112.9}], "agreement": {"margin": 4.0, "all methods": {"on_each_member's_sign": {"agree": 3, "disagree": 0}, "on_each_pair's_order": {"agree": 3, "disagree": 0}}, "PBE0-D3(BJ) against ωB97M-V": {"on_each_member's_sign": {"agree": 3, "disagree": 0}, "on_each_pair's_order": {"agree": 3, "disagree": 0}, "mean_difference": -12.9, "mean_absolute_difference_as_percent_of_the_mean_size": 16.8, "mean_absolute_difference_in_changes_between_members_as_percent_of_their_mean_size": 3.1}, "r²SCAN-D4 against ωB97M-V": {"on_each_member's_sign": {"agree": 3, "disagree": 0}, "on_each_pair's_order": {"agree": 3, "disagree": 0}, "mean_difference": -16.3, "mean_absolute_difference_as_percent_of_the_mean_size": 21.2, "mean_absolute_difference_in_changes_between_members_as_percent_of_their_mean_size": 4.0}, "ωB97M(2) against ωB97M-V": {"on_each_member's_sign": {"agree": 3, "disagree": 0}, "on_each_pair's_order": {"agree": 3, "disagree": 0}, "mean_difference": 0.6, "mean_absolute_difference_as_percent_of_the_mean_size": 2.4, "mean_absolute_difference_in_changes_between_members_as_percent_of_their_mean_size": 5.0}, "CCSD(T) against ωB97M-V": {"on_each_member's_sign": {"agree": 2, "disagree": 0}, "on_each_pair's_order": {"agree": 1, "disagree": 0}, "mean_difference": 0.4, "mean_absolute_difference_as_percent_of_the_mean_size": 2.7, "mean_absolute_difference_in_changes_between_members_as_percent_of_their_mean_size": 4.8}}}]}